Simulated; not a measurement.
{"formula": "Ca2Ni4SbAs3", "space_group": "P-4m2", "property": "Mössbauer parameters", "of": {"nucleus": "121Sb"}, "method": {"name": "r²SCAN", "program": "dft", "known_error": "In our tests its isomer shifts missed 16 measured ones by 0.5 mm/s on average, and its quadrupole couplings missed 83 measured ones of various elements, three of them Sb's, by 10% in the median."}, "notes": ["The parameters are for atoms at rest. Velocities are for the γ ray of 37.13 keV. The coupling is eQVzz, for the ground level's tabulated quadrupole moment Q of −543 mb (Stone, IAEA, INDC(NDS)-0833, 2021).", "The isomer shift is against InSb, from the density at the nucleus by a straight line that is fitted to the measured shifts of 16 sites. In our tests that line put InSb itself at +0.47 mm/s, and not at zero. How well it ranks similar crystals hasn't been tested.", "Spin–orbit coupling is left out, which can move the gradients at and beside Sb. In our tests it moved some heavy elements' by next to nothing, and Bi's in Bi₂Se₃ by over half."], "values": {"sites": {"Sb": {"isomer_shift_mm_per_s": 0.37, "quadrupole_coupling_mm_per_s": 9.49, "Vzz_1e21_V_per_m2": -21.6, "asymmetry": 0, "Vzz_axis": "along c"}}}, "structure": {"cell": {"a": 4.178, "c": 9.766}, "sites": [["Ca", "2g", 0, 0.5, 0.2349], ["Ni", "1a", 0, 0, 0], ["Ni", "1b", 0.5, 0.5, 0], ["Ni", "2g", 0, 0.5, 0.6359], ["Sb", "1c", 0.5, 0.5, 0.5], ["As", "1d", 0, 0, 0.5], ["As", "2g", 0, 0.5, 0.8749]], "relaxed_in": "r²SCAN", "starting_structure": "a calculated one from the Alexandria database"}, "ground_state": {"method": "r²SCAN", "program": "dft", "energy_above_hull_meV_per_atom": 52, "magnetic_order": "none"}, "notes_on_the_results": {"notes": ["By Löwdin's projections, Sb's valence shell holds 1.61 s and 3.50 p electrons, of which the p orbital along the axis of Vzz holds 1.36 electrons, and the two across it 1.07 each on average. These counts move charge from anions to cations, so they compare only between sites with like neighbours, and to about 0.03 electron. In our tests such counts followed large changes of a gradient, but not always those of about 10%. In a few test crystals an s electron was worth about −19 mm/s of shift, and a p electron +1."]}, "run_times": {"this_property": ["r²SCAN single point with electric field gradients, 2 runs (10 atoms): 24 s (1,152 k-points) and 40 s (2,352 k-points) on 16 vCPUs (AMD EPYC).", "r²SCAN single point (10 atoms, 576 k-points): 66 s on 4 vCPUs (AMD EPYC).", "Together these used 21 vCPU-minutes."]}}